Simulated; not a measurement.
{"property": "core-level binding energies and their shifts (XPS)", "surface": "bare Ru(0001)", "species": "What this step leaves on the surface.", "step": "Dissociative adsorption, on bare Ru(0001): RuCp₂ dissociates at its bond to Cp", "equation": "RuCp₂ → Ru(C₅H₅)* + C₅H₅*", "notation": "A star marks what is bound to the surface. Cp is cyclopentadienyl.", "molecules": ["RuCp₂, bis(cyclopentadienyl)ruthenium"], "structure_from": "r²SCAN+rVV10 in our DFT code relaxed it, after a search with a learned potential. In that functional the step's energy is -3.62 eV, where a negative one is downhill. That doesn't show that the step occurs, and the product may have lower forms.", "series": ["Core levels after a step on several surfaces: RuCp₂ dissociates at its bond to Cp, changing the surface", "Core levels after a step on bare Ru(0001): M(C₅H₅)₂ dissociates at its bond to Cp, changing the central atom M", "Core levels after a step on bare Ru(0001): RuL₂ dissociates at its bond to L, changing the ligand L"], "slab": "The slab was cut from the bulk crystal, with 4 atomic layers. The lowest 2 are held at the bulk's places. Here its cell has 65 Ru, 10 C and 10 H in all, on 1.01 nm², which makes 0.99 of the added species per nm².", "definition": "A binding energy is the energy that takes one electron out of that atom's core shell, with the other electrons relaxed and the nuclei held, as in the main line of an X-ray photoelectron spectrum (XPS). It counts from the Fermi level. For a shift from a gas, the clean face's work function is added. A shift is this line less the other, so that a positive one is a higher binding energy. Its initial-state part is the change in the depth of the shell's Kohn–Sham level without a hole, and its final-state part is the rest, which is negative where the hole is better screened. Satellites, multiplets and vibrations are left out.", "method": "Plane-wave PAW DFT in VASP 6.6.1, in r²SCAN, RPBE and PBEsol, all on that one structure, with a cutoff of 450 eV, real-space projectors, Gaussian smearing of 0.15 eV, a shifted 3×3 mesh, and the Coulomb kernel cut off across the vacuum. The PAW files are Ru, C and H. Each energy is the difference of two self-consistent total energies, with and without the hole (ΔSCF). The hole is spherical and has no spin, and the rest of the core is frozen. The runs have no spin. The electron goes to the Fermi level. Our own classical correction, for a charge and its mirror image with the calculated dipole, takes out the repulsion of the hole's periodic images. Charges are Bader's, from critic2, and count the hole's own. They're only a rough guide to a shift, since a hole makes its atom's basin swell, and the border between two atoms of one element moves easily. So a species' gain of Bader electrons overstates what the hole draws from the slab, most of all where its atom is bonded to the surface. A bond here is a distance within about 0.4 Å of the sum of two covalent radii.", "scale": "The calculation gives only differences, so each functional is made to match one measured line of each element, which no shift depends on: Ru 3d5/2 at 280 eV from the Fermi level in ruthenium (as given by the X-Ray Data Booklet); C 1s at 290.84 eV in CH4 gas (as given by Wang and Chong, 2025).", "known_errors": "Our lab check was on faces of metals, clean and with atoms or small molecules. r²SCAN missed 19 measured shifts of the substrate's own top atoms by 0.07 eV on average, or 20% of their mean size (RPBE by 0.06 eV and PBEsol by 0.06 eV), and by 0.1 at most, and had the right sign in 15 of the 15 of 0.2 eV or more. It missed 34 binding energies by 0.20 eV on average, or 0.05% (RPBE by 0.26 eV and PBEsol by 0.27 eV), and by 0.7 at most. In a change of those from one species or surface to another it missed by 0.29 eV, or 23% of the changes' mean size. That met our own marks. It had no case like this one, with such a species on this sort of substrate, so these values' errors may be larger. A transition metal's own line in a compound is less sure: r²SCAN missed 6 measured shifts of Ti, Cr, Fe and Co between gases by 0.45 eV on average, or 18% (HSE06 by 0.30 eV). On the molecules by which we chose the PAW files, r²SCAN's shifts differed on average from those of all-electron PySCF, whose whole core relaxes, by 0.34 eV for Ru (5%; 3 molecules; 0.07 eV in the final-state part alone) and 0.05 eV for C (1%; 10 molecules; 0.03 eV in the final-state part alone). In tests on Al, Cu or Ru, a line moved by 0.02 eV on average and 0.07 at most with the holes twice as far apart, at the same coverage (6 holes, in PBEsol); by 0.01 eV on average and 0.02 at most with a finer k-mesh (6 holes, in PBEsol); by 0.04 eV on average and 0.14 at most with a cutoff of 600 eV and exact projectors (6 holes, in r²SCAN). At the top of a tall species the holes' distance moved one by 0.11 eV. No thicker slab of a metal was tested. No shift of a surface species from a free molecule was checked against measurements, and such a one also has the error of the face's vacuum level. The lines are for this coverage, and include the field of the species in the other cells. In three PBEsol tests outside metals, a quarter of the coverage moved a line by 0.14 to 0.37 eV, or 14 to 27% of the species' change to the vacuum level. A line also depends on its structure: bonds 0.02 Å shorter moved one molecule's Hf 4f by 0.22 eV.", "substrate": {"about": "Its own lines are of a hole in a supercell of 96 atoms of the bulk crystal, at the slab's calculated lattice. The scales' crystals have lattices of their own, so even a pure metal's line can differ a little from the one that sets its scale.", "binding_energy_eV": {"Ru 3d5/2": {"r²SCAN": 279.99, "RPBE": 280.0, "PBEsol": 279.99}}, "clean_face's_work_function_eV": {"r²SCAN": 5.05, "RPBE": 4.87, "PBEsol": 5.17}, "work_function_with_the_species_in_r²SCAN_eV": 3.83}, "lines": [{"line": "Ru 3d5/2", "atom": "Ru1", "which_is": "Ru in C5H5Ru, bonded to 5 C, and to 3 Ru of the surface", "atoms_like_it_with_itself": 1, "bond_lengths_ang": {"C": [2.27, 2.27, 2.27, 2.28, 2.29], "surface Ru": [2.42, 2.44, 2.47]}, "height_over_the_clean_face's_outermost_heavy_atom_ang": 1.8, "binding_energy_eV": {"r²SCAN": 279.81, "RPBE": 279.79, "PBEsol": 279.79}, "shifts": [{"from": "the substrate's own line", "eV": {"r²SCAN": -0.19, "RPBE": -0.21, "PBEsol": -0.2}, "initial-state_part_in_r²SCAN_eV": -0.21, "final-state_part_in_r²SCAN_eV": 0.02}, {"from": "free RuCp2's Ru bonded to 10 C", "eV": {"r²SCAN": -0.91, "RPBE": -1.0, "PBEsol": -0.75}, "initial-state_part_in_r²SCAN_eV": 2.31, "final-state_part_in_r²SCAN_eV": -3.22}], "in_r²SCAN": {"bader_charge_without_and_with_the_hole_e": [0.19, -0.1], "species'_gain_of_bader_electrons_with_the_hole": 1.18, "correction_for_the_hole's_images_already_included_eV": 0.0}}, {"line": "C 1s", "atom": "C2", "which_is": "C in C5H5, bonded to H and 2 C, and to 2 Ru of the surface", "atoms_like_it_with_itself": 1, "bond_lengths_ang": {"H": [1.09], "C": [1.45, 1.45], "surface Ru": [2.5, 2.53]}, "height_over_the_clean_face's_outermost_heavy_atom_ang": 2.1, "binding_energy_eV": {"r²SCAN": 284.5, "RPBE": 284.49, "PBEsol": 284.59}, "shifts": [{"from": "free RuCp2's C bonded to H, 2 C and Ru", "eV": {"r²SCAN": -0.54, "RPBE": -0.66, "PBEsol": -0.46}, "initial-state_part_in_r²SCAN_eV": 2.06, "final-state_part_in_r²SCAN_eV": -2.6}], "in_r²SCAN": {"bader_charge_without_and_with_the_hole_e": [-0.19, -1.19], "species'_gain_of_bader_electrons_with_the_hole": 0.84, "correction_for_the_hole's_images_already_included_eV": 0.0}}, {"line": "C 1s", "atom": "C3", "which_is": "C in C5H5, bonded to H and 2 C, and to Ru of the surface", "atoms_like_it_with_itself": 4, "bond_lengths_ang": {"H": [1.08], "C": [1.45, 1.47], "surface Ru": [2.17]}, "height_over_the_clean_face's_outermost_heavy_atom_ang": 2.1, "binding_energy_eV": {"r²SCAN": 284.0, "RPBE": 284.03, "PBEsol": 284.11}, "shifts": [{"from": "free RuCp2's C bonded to H, 2 C and Ru", "eV": {"r²SCAN": -1.04, "RPBE": -1.12, "PBEsol": -0.93}, "initial-state_part_in_r²SCAN_eV": 1.46, "final-state_part_in_r²SCAN_eV": -2.5}], "in_r²SCAN": {"bader_charge_without_and_with_the_hole_e": [-0.11, -1.19], "species'_gain_of_bader_electrons_with_the_hole": 0.85, "range_of_the_like_atoms'_initial-state_shifts_from_this_one_eV": [-0.01, 0.24], "correction_for_the_hole's_images_already_included_eV": 0.0}}, {"line": "C 1s", "atom": "C4", "which_is": "C in C5H5Ru, bonded to H, 2 C and Ru", "atoms_like_it_with_itself": 5, "bond_lengths_ang": {"H": [1.08], "C": [1.42, 1.43], "Ru": [2.27]}, "height_over_the_clean_face's_outermost_heavy_atom_ang": 3.7, "binding_energy_eV": {"r²SCAN": 284.53, "RPBE": 284.51, "PBEsol": 284.58}, "shifts": [{"from": "free RuCp2's C bonded to H, 2 C and Ru", "eV": {"r²SCAN": -0.51, "RPBE": -0.64, "PBEsol": -0.47}, "initial-state_part_in_r²SCAN_eV": 1.67, "final-state_part_in_r²SCAN_eV": -2.18}], "in_r²SCAN": {"bader_charge_without_and_with_the_hole_e": [-0.12, -1.24], "species'_gain_of_bader_electrons_with_the_hole": 0.85, "correction_for_the_hole's_images_already_included_eV": -0.03}}, {"line": "Ru 3d5/2", "atom": "Ru5", "which_is": "surface Ru bonded to 9 Ru, and to 2 C of the species", "atoms_like_it_with_itself": 3, "bond_lengths_ang": {"Ru": "2.59 to 2.74", "species C": [2.17, 2.53]}, "height_over_the_clean_face's_outermost_heavy_atom_ang": 0.0, "binding_energy_eV": {"r²SCAN": 279.71, "RPBE": 279.74, "PBEsol": 279.74}, "shifts": [{"from": "the substrate's own line", "eV": {"r²SCAN": -0.28, "RPBE": -0.26, "PBEsol": -0.25}, "initial-state_part_in_r²SCAN_eV": -0.25, "final-state_part_in_r²SCAN_eV": -0.03}], "in_r²SCAN": {"bader_charge_without_and_with_the_hole_e": [0.09, -0.21], "range_of_the_like_atoms'_initial-state_shifts_from_this_one_eV": [-0.05, 0.0], "correction_for_the_hole's_images_already_included_eV": 0.0}}, {"line": "Ru 3d5/2", "atom": "Ru6", "which_is": "surface Ru bonded to 9 Ru, and to Ru of the species", "atoms_like_it_with_itself": 3, "bond_lengths_ang": {"Ru": "2.56 to 2.94", "species Ru": [2.42]}, "height_over_the_clean_face's_outermost_heavy_atom_ang": 0.0, "binding_energy_eV": {"r²SCAN": 279.84, "RPBE": 279.84, "PBEsol": 279.85}, "shifts": [{"from": "the substrate's own line", "eV": {"r²SCAN": -0.15, "RPBE": -0.16, "PBEsol": -0.14}, "initial-state_part_in_r²SCAN_eV": -0.11, "final-state_part_in_r²SCAN_eV": -0.04}], "in_r²SCAN": {"bader_charge_without_and_with_the_hole_e": [-0.04, -0.35], "correction_for_the_hole's_images_already_included_eV": 0.0}}], "agreement_of_the_functionals": {"shifts_whose_sign_they_agree_on": 7, "shifts_whose_sign_they_disagree_on": 0, "their_mean_span": "0.13 eV, or 25% of the shifts' mean size"}, "clean_face's_top_atoms'_binding_energies_in_r²SCAN_eV": ["Ru bonded to 9 Ru, 0.0 Å deep: 279.65", "Ru bonded to 12 Ru, 2.0 Å deep: 280.16"], "structure": {"about": "In Å, with z along the outward normal. The atoms with lines are numbered, and the rest of the species and the slab's nearest atoms follow.", "cell_ang": [[10.788, 0.0, 0.0], [-5.394, 9.343, 0.0], [0.0, 0.0, 21.0]], "atoms": ["Ru1 0.00 0.00 0.00", "C2 -4.41 2.60 0.31", "C3 -4.56 4.04 0.34", "C4 -0.67 -0.97 1.94", "Ru5 -5.41 1.57 -1.77", "Ru6 1.45 -0.82 -1.76", "C 0.76 -0.93 1.92", "C -1.14 0.37 1.94", "C -0.02 1.24 1.90", "C 1.16 0.44 1.91", "H 1.42 -1.78 1.91", "H -1.28 -1.85 1.96", "H -2.18 0.66 1.95", "H -0.05 2.32 1.88", "H 2.17 0.80 1.88", "C -6.00 4.31 0.38", "C -6.70 3.07 0.38", "C -5.72 1.97 0.34", "H -3.50 2.09 0.60", "H -3.83 4.68 0.83", "H -6.42 5.24 0.76", "H -7.71 2.94 0.76", "H -5.89 1.02 0.83", "Ru -4.05 3.93 -1.77", "Ru -6.79 3.94 -1.72", "Ru -1.49 -0.81 -1.76", "Ru -0.02 1.73 -1.76", "Ru 2.70 -3.06 -1.81", "Ru 4.02 -0.77 -1.81", "Ru 1.33 -2.31 -3.86", "Ru 2.68 0.04 -3.86", "Ru -6.75 2.37 -3.85", "Ru -2.69 1.57 -1.80", "Ru -5.41 0.02 -3.86", "Ru -4.05 2.36 -3.87", "Ru -0.02 -3.07 -1.80", "Ru 2.67 1.58 -1.80", "Ru -0.01 0.03 -3.86", "Ru -4.05 -0.77 -1.81", "Ru -2.73 -3.06 -1.81", "Ru 1.30 3.93 -1.81"]}, "run_times": ["the ground state of a slab in VASP, in PBEsol and then RPBE and then r²SCAN (85 atoms): 1,413 s on 16 vCPUs (AMD EPYC).", "a core hole of a slab in VASP, in PBEsol and then RPBE and then r²SCAN, 6 runs (85 atoms): 1,558 to 2,877 s each on 16 vCPUs (AMD EPYC, Intel Xeon)."]}